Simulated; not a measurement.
{"formula": "LaY2AcSe4", "space_group": "P2/m", "property": "relaxed structure and formation energy", "method": {"name": "r²SCAN+rVV10", "program": "dft", "known_error": "On compounds with a large volume per atom in our tests, it missed measured formation enthalpies by 0.06 eV per atom and volumes by 1.7% on average."}, "notes": ["A learned potential took the relaxation's first steps, and DFT finished it. No distortion of lower symmetry was looked for, except any that an order of spins or orbitals brings, so the crystal may be unstable against one.", "The values with spin–orbit coupling rest on a further run, with no atom moved. All the others leave it out.", "The hull is built from a list of measured and predicted phases of these elements, in the same method. Most of those were relaxed by a learned potential and then loosely by DFT, which in a few left the potential's cell as it was.", "In our tests the cohesive energies of 22 transition metals missed by 0.4 eV per atom on average, and a compound carries its elements' errors in proportion.", "The states at the Fermi level are averaged over about 0.1 eV.", "A label such as Y1 counts that element's sites, in the structure's order.", "Our list of phases has no other structure of this formula, so none was compared.", "Actinium has no stable isotope, so this crystal is radioactive."], "values": {"formation_energy_eV_per_atom": -2.125, "energy_above_hull_meV_per_atom": 9, "cohesive_energy_eV_per_atom": 5.57, "band_gap_eV": 0.0, "states_at_fermi_level_per_eV_per_atom": 0.45, "unenhanced_sommerfeld_coefficient_mJ_per_K2_per_mol_of_atoms": 1.06, "density_g_per_cm3": 6.74, "volume_Å3_per_atom": 26.48, "magnetic_order": "none", "formation_energy_with_spin_orbit_eV_per_atom": -2.121, "band_gap_with_spin_orbit_eV": 0.0, "states_at_fermi_level_with_spin_orbit_per_eV_per_atom": 0.45, "dimensions_of_bonding": 3, "is_polar": false, "nearest_neighbours_Å": {"Y–Se": 2.86, "La–Se": 3.08, "Ac–Se": 3.1}, "neighbours": {"La": "6 Se at 3.08 Å [LaSe₆ octahedron, angles 84 to 96°]", "Y1": "6 Se at 2.86 Å [YSe₆ octahedron]", "Y2": "6 Se (2 at 2.89 and 4 at 2.90 Å) [YSe₆ octahedron]", "Ac": "6 Se (2 at 3.10 and 4 at 3.11 Å), 4 La at 4.15 Å and 2 Ac at 4.15 Å [AcSe₆ octahedron, angles 84 to 96°]", "Se1": "3 Y (2 at 2.86 and 1 at 2.89 Å), 1 La at 3.08 Å and 2 Ac at 3.11 Å", "Se2": "3 Y (1 at 2.86 and 2 at 2.90 Å), 2 La at 3.08 Å and 1 Ac at 3.10 Å"}, "lowest_mixture_of_other_formulas": [{"formula": "LaY2Se3", "space_group": "P-3m1", "share_of_atoms": 0.75, "formation_energy_eV_per_atom": -2.124, "structure_is_from": "OQMD"}, {"formula": "AcSe", "space_group": "Fm-3m", "share_of_atoms": 0.25, "formation_energy_eV_per_atom": -2.166, "structure_is_by_analogy": true}], "energy_above_that_mixture_meV_per_atom": 9}, "structure": {"cell": {"a": 7.182, "b": 4.153, "c": 7.497, "beta": 108.65}, "sites": [["La", "1a", 0, 0, 0], ["Y", "1f", 0, 0.5, 0.5], ["Y", "1g", 0.5, 0, 0.5], ["Ac", "1e", 0.5, 0.5, 0], ["Se", "2m", 0.2377, 0, 0.7231], ["Se", "2n", 0.2545, 0.5, 0.2739]], "relaxed_in": "r²SCAN+rVV10", "before_relaxation": {"source": "a calculated one from the Alexandria database", "space_group": "P2/m", "cell": {"a": 7.228, "b": 4.15, "c": 7.563, "beta": 108.44}, "sites": [["La", "1a", 0, 0, 0], ["Y", "1f", 0, 0.5, 0.5], ["Y", "1g", 0.5, 0, 0.5], ["Ac", "1e", 0.5, 0.5, 0], ["Se", "2m", 0.2377, 0, 0.7244], ["Se", "2n", 0.254, 0.5, 0.2723]]}}, "notes_on_the_results": {"notes": ["Through its 6 Se, La shares edges with 2 La, 6 Y and 4 Ac, and corners with 6 Y. Through its 6 Se, Y1 shares edges with 4 La, 6 Y and 2 Ac, and corners with 6 Ac. Through its 6 Se, Y2 shares edges with 2 La, 6 Y and 4 Ac, and corners with 6 La. Through its 6 Se, Ac shares edges with 4 La, 6 Y and 2 Ac, and corners with 6 Y.", "The formation energy is relative to double hcp La, hcp Y (ferromagnetic in r²SCAN+rVV10, unlike the real metal; the moments lower that metal by about 40 meV per Y atom), fcc Ac and trigonal Se.", "No lower state came from starting with parallel spins."]}, "run_times": {"relaxation_and_ground_state": ["The learned potential PET-MAD, first guess at the structure, which DFT may not use (8 atoms): 12 s on 4 vCPUs (Intel Xeon).", "r²SCAN+rVV10 single point, 2 runs (8 atoms): 18 s (144 k-points, light settings) and 51 s (48 k-points, spin-polarised) on 4 vCPUs (Intel Xeon).", "r²SCAN+rVV10 single point, 3 runs (8 atoms): from 26 s (144 k-points, spin-polarised, light settings) to 45 s (420 k-points) on 16 vCPUs (Intel Xeon), summing to 1.7 min.", "r²SCAN+rVV10 relaxation, 2 runs (8 atoms): 91 s (200 k-points, 7 steps) and 97 s (420 k-points, 4 steps) on 16 vCPUs (Intel Xeon).", "r²SCAN+rVV10 single point with band energies (8 atoms, 240 k-points, bands at 321 k-points): 26 s on 16 vCPUs (Intel Xeon).", "r²SCAN+rVV10 single point with density of states (8 atoms, 96 k-points, 768-point k-mesh for the density of states): 16 s on 16 vCPUs (Intel Xeon).", "r²SCAN+rVV10+SOC single point with density of states (8 atoms, 96 k-points, 768-point k-mesh for the density of states): 4.0 min on 16 vCPUs (Intel Xeon).", "Together these used 2.6 vCPU-hours."]}}